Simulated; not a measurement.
{"material": "amorphous Ti₃₇Zr₂₇B₂₀Si₁₆", "nominal_atomic_percent": {"B": 20.0, "Si": 16.0, "Ti": 37.0, "Zr": 27.0}, "how_its_cells_were_made": "The learned potential PET-MAD-S 1.6 cooled 6 melts of about 100 atoms (starting temperature 3500 to 3800 K) at 95 to 100 K/ps, with its pressure corrected to DFT's, to 45% of their starting temperature, and then to 300 K in a few ps. VASP, in r²SCAN at one k-point, without spin, then relaxed each glass's atoms and volume at 0 K. So fast a quench leaves more disorder than a real glass has, and the composition may really crystallise or unmix.", "cell": "Number 4 of 6. One cell's values scatter about the glass's.", "atoms_in_the_cell": {"B": 20, "Si": 16, "Ti": 37, "Zr": 27}, "structure": {"method": "A learned potential's quench, relaxed in r²SCAN by VASP.", "cubic_cell_side_angstrom": 11.654, "positions_angstrom": {"B": [[7.2, 1.56, 7.53], [8.79, 2.74, 4.54], [10.62, 9.33, 6.69], [7.7, 1.9, 1.28], [5.0, 10.21, 4.56], [11.6, 3.19, 1.92], [6.23, 9.91, 0.67], [6.05, 5.64, 5.26], [4.18, 2.46, 3.58], [3.38, 8.22, 7.23], [11.24, 6.99, 0.76], [9.49, 7.53, 3.44], [1.06, 5.23, 9.92], [0.96, 10.54, 9.17], [11.09, 1.65, 2.39], [4.47, 4.01, 2.77], [1.7, 10.51, 2.06], [1.75, 11.09, 5.64], [0.85, 8.85, 9.3], [9.16, 10.17, 6.9]], "Si": [[3.18, 1.05, 10.7], [9.81, 1.04, 9.51], [4.12, 2.92, 7.19], [11.53, 7.76, 7.74], [5.71, 10.22, 10.4], [6.63, 6.7, 6.85], [1.47, 4.37, 5.07], [0.39, 2.65, 6.94], [6.17, 1.56, 11.44], [8.96, 4.84, 8.43], [9.07, 4.48, 11.02], [0.3, 9.71, 5.11], [2.64, 8.67, 1.67], [6.59, 6.77, 0.73], [7.09, 10.45, 3.97], [10.06, 8.7, 0.22]], "Ti": [[10.82, 7.46, 5.21], [1.02, 9.41, 11.44], [6.83, 3.97, 0.64], [3.54, 5.52, 10.06], [1.54, 9.56, 7.28], [8.2, 0.57, 5.71], [7.75, 2.62, 9.6], [7.49, 7.69, 4.55], [9.28, 3.61, 2.27], [4.19, 2.25, 1.23], [2.13, 7.14, 8.87], [10.24, 2.14, 0.24], [11.11, 3.39, 9.36], [11.34, 4.74, 0.34], [0.55, 0.63, 10.39], [0.51, 0.05, 3.68], [4.31, 5.82, 7.44], [2.7, 9.5, 4.14], [1.71, 6.58, 0.21], [9.09, 6.49, 1.36], [2.17, 3.36, 2.78], [6.12, 5.79, 3.05], [3.11, 10.12, 9.58], [8.19, 9.17, 1.99], [9.48, 9.74, 4.66], [6.17, 0.14, 2.03], [2.09, 4.31, 7.93], [11.08, 2.75, 4.37], [1.49, 1.1, 1.31], [4.39, 5.18, 0.78], [7.65, 8.53, 10.77], [4.15, 4.32, 4.99], [3.88, 10.81, 0.69], [3.94, 10.45, 6.55], [6.76, 9.6, 6.27], [4.73, 7.69, 5.29], [3.58, 0.23, 3.17]], "Zr": [[6.78, 5.84, 9.73], [5.43, 0.96, 5.45], [10.63, 6.72, 10.05], [6.64, 2.85, 3.43], [2.4, 1.76, 5.3], [8.97, 0.71, 3.0], [8.78, 5.18, 4.72], [11.42, 5.52, 3.13], [7.78, 11.11, 8.5], [1.9, 3.36, 11.26], [8.15, 11.37, 11.47], [6.65, 3.81, 6.93], [4.39, 8.02, 11.32], [10.89, 11.11, 1.16], [0.0, 8.56, 2.59], [5.24, 0.66, 8.62], [3.03, 6.28, 3.02], [11.14, 0.11, 6.84], [9.35, 2.58, 6.98], [5.25, 8.79, 2.59], [4.81, 3.32, 9.85], [11.21, 5.23, 6.9], [1.92, 6.95, 5.78], [8.88, 7.73, 7.56], [5.35, 8.42, 8.47], [10.34, 9.88, 9.3], [2.28, 0.96, 8.14]]}}, "density": {"method": "The volume that VASP's r²SCAN gave after the learned potential's quench.", "known_error": "Against 31 measured amorphous metals it was 3% high on average, and its root-mean-square error in a change was 9%.", "g_per_cm3": 5.14}, "resistivity": {"method": "Calculated by the Kubo–Greenwood formula, in r²SCAN without spin, by our plane-wave PAW DFT code, at 500 eV on a shifted 3×3×3 mesh. The formula's delta function is broadened to a half-width of 0.1 eV at 1/e of its height. The conductivity is averaged over the axes. The structure is VASP's relaxed one, with no thermal motion, so the temperature enters only by the Fermi function. Spin–orbit coupling, localisation beyond the cell, and a real sample's impurities, voids and surfaces are left out.", "known_error": "It narrowly missed our bar on 93 measured amorphous metals with under 40% of Mn, Fe and Co. It was about 10% low on average, and the root-mean-square error of the logarithm was 26% (32% among films), against 53% for one constant. By a split made afterwards, the 71 that are based on transition metals give 21% against 28%, with 83% of clearly different pairs in the right order, where our bar is 85%. All ten that measure over 300 µΩ cm came out at 0.4 to 0.7 of that. Only one of the 93 held nitrogen, and none was a boride or phosphide of an early transition metal.", "cautions": ["Some of these results are doubtful; see the notes after them."], "at_300_k_microohm_cm": 239.0, "at_other_broadenings_microohm_cm": {"0.05 eV": 237.0, "0.2 eV": 226.0, "0.4 eV": 203.0}, "notes_on_the_results": {"cautions": ["In this cell, the program found no broadening at which the conductivity is level at 300 K.", "The ten checked alloys that were calculated at over 200 µΩ cm came out at 0.5 to 1.4 of their measured values, and mostly too low."]}}, "density_of_states": {"method": "Our sums over the same levels, in r²SCAN without spin, by our plane-wave PAW DFT code, each broadened by exp(−x²/s²) with s = 0.15 eV, and counting both spins.", "known_error": "It wasn't checked against measurements. A measured Sommerfeld coefficient is larger than the bare one, by the electrons' coupling to vibrations and spins.", "at_the_fermi_level_per_ev_and_atom": 0.69}, "run_times": ["r²SCAN ground state and Kubo–Greenwood sums in our DFT code (100 atoms): 184 s on 16 vCPUs (AMD EPYC)."]}